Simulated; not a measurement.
{"formula": "Sr5Pt2Zn5", "space_group": "C2/m", "property": "electric field gradients and quadrupole couplings", "method": {"name": "r²SCAN", "program": "dft", "known_error": "These runs use's own PAW data, which differ from the ground state's."}, "notes": ["The gradients are for atoms at rest. Vzz is the tensor's principal value of largest size. A coupling is the size of eQVzz/h, for the isotope's tabulated quadrupole moment Q (Stone, IAEA, INDC(NDS)-0833, 2021). A site's number counts its element's sites in the structure's order.", "Spin–orbit coupling is left out, which can move the gradients at and beside Pt. In our tests it moved some heavy elements' by next to nothing, and Bi's in Bi₂Se₃ by over half.", "We haven't compared a gradient at Pt with measurement, so the known error doesn't cover it."], "structure": {"cell": {"a": 16.338, "b": 4.315, "c": 11.958, "beta": 129.03}, "sites": [["Sr", "2a", 0, 0, 0], ["Sr", "4i", 0.3002, 0, 0.4143], ["Sr", "4i", 0.381, 0, 0.1812], ["Pt", "4i", 0.3896, 0, 0.7379], ["Zn", "2c", 0, 0, 0.5], ["Zn", "4i", 0.0662, 0, 0.3287], ["Zn", "4i", 0.294, 0, 0.8426]], "relaxed_in": "r²SCAN", "starting_structure": "a calculated one from the Alexandria database"}, "values": {"sites": {"Sr1": {"Vzz_1e21_V_per_m2": 5.71, "asymmetry": 0.67, "isotope": "87Sr", "quadrupole_coupling_size_MHz": 42.1, "highest_NQR_line_MHz": 6.75}, "Sr2": {"Vzz_1e21_V_per_m2": 5.22, "asymmetry": 0.62, "isotope": "87Sr", "quadrupole_coupling_size_MHz": 38.5, "highest_NQR_line_MHz": 6.21}, "Sr3": {"Vzz_1e21_V_per_m2": -4.24, "asymmetry": 0.55, "isotope": "87Sr", "quadrupole_coupling_size_MHz": 31.3, "highest_NQR_line_MHz": 5.08}, "Pt": {"Vzz_1e21_V_per_m2": 17.5, "asymmetry": 0.18, "Vzz_axis": "at 88° to its shortest bond (to Zn)"}, "Zn1": {"Vzz_1e21_V_per_m2": -2.92, "asymmetry": 0.67, "isotope": "67Zn", "quadrupole_coupling_size_MHz": 8.6, "highest_NQR_line_MHz": 2.41}, "Zn2": {"Vzz_1e21_V_per_m2": 7.4, "asymmetry": 0.36, "isotope": "67Zn", "quadrupole_coupling_size_MHz": 21.8, "highest_NQR_line_MHz": 6.39}, "Zn3": {"Vzz_1e21_V_per_m2": -6.87, "asymmetry": 0.08, "isotope": "67Zn", "quadrupole_coupling_size_MHz": 20.3, "highest_NQR_line_MHz": 6.07}}}, "ground_state": {"method": "r²SCAN", "program": "dft", "energy_above_hull_meV_per_atom": 42, "magnetic_order": "none"}, "notes_on_the_results": {"notes": ["By Löwdin's projections in the DFT code, Pt's d orbitals hold 9.29 electrons, and dxy + dx²−y² − (dxz + dyz)/2 − dz² is −0.02, with z along the axis of Vzz. These counts move charge from anions to cations, so they compare only between sites with like neighbours, and to about 0.03 electron. A positive imbalance makes Vzz more positive, but uneven p orbitals, which aren't counted, often outweigh it.", "The gradient at Pt is what is left of large parts that cancel.", "At Sr1, Sr2, Sr3, Zn1, Zn2 and Zn3, a coarser mesh of k-points may change the gradient by up to a quarter, or by 0.04 × 10²¹ V/m² where it is small."]}, "run_times": {"this_property": ["r²SCAN single point with electric field gradients (12 atoms, 648 k-points): 2.2 min on 4 vCPUs (Intel Xeon).", "r²SCAN single point with electric field gradients on a coarser k-mesh as a check (12 atoms, 288 k-points): 65 s on 4 vCPUs (Intel Xeon).", "r²SCAN single point (12 atoms, 288 k-points): 26 s on 16 vCPUs (AMD EPYC).", "Together these used 20 vCPU-minutes."]}}